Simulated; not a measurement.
{"formula": "Zn2V2O7", "space_group": "C2/c", "property": "vacancy", "of": {"defect": "O vacancy", "site": ["O", "8f", 0.2162, 0.4167, 0.1143], "charge": 0}, "method": {"name": "r²SCAN supercell, relaxed in a fixed cell", "program": "dft", "known_error": "In 25 pure metals the vacancy's energy was 0.3 eV from the measured one on average and up to 1.1 eV off, and O's in twelve oxides 0.8 eV and up to 1.9; no alloy or metallic compound was checked, and of magnetic compounds only two oxides, whose O vacancies were 0.3 and 0.9 eV too high."}, "notes": ["It is in a supercell of 88 atoms that repeats every 10.1 Å.", "In the compound the chemical potential of O is at most its element's, and wherever it is lower, the vacancy costs less by as much.", "Only the neutral defect was calculated, though in a crystal with a gap a charged one may cost less.", "An element's sites are numbered in the order in which the structure lists them.", "The remaining notes are on the crystal's structure and ground state.", "In our tests on thirteen oxides of pentavalent V, the gap in r²SCAN was from 13% narrower than the measured one to 30% wider, and more often wider."], "values": {"formation_energy_with_its_atom_put_in_its_element_eV": 4.05, "the_same_with_no_atom_moved_eV": 5.24, "element_as": "O₂ molecules", "change_of_net_moment_muB": 0.0}, "structure": {"cell": {"a": 7.466, "b": 8.264, "c": 10.099, "beta": 111.62}, "sites": [["Zn", "8f", 0.1774, 0.0744, 0.4792], ["V", "8f", 0.2439, 0.2546, 0.7937], ["O", "4e", 0, 0.6887, 0.25], ["O", "8f", 0.1108, 0.0962, 0.1048], ["O", "8f", 0.2151, 0.2704, 0.3617], ["O", "8f", 0.2162, 0.4167, 0.1143]], "relaxed_in": "r²SCAN", "starting_structure": "a calculated one from the Materials Project"}, "ground_state": {"method": "r²SCAN", "program": "dft", "energy_above_hull_meV_per_atom": 0, "magnetic_order": "none"}, "notes_on_the_results": {"notes": ["Of the sites that DFT relaxed, the cheapest is O4.", "Relaxing moves the nearest atoms: 1 V by 0.98 Å outwards; 1 Zn by 0.32 Å outwards. The distances that shorten by 0.4 Å or more, to under 3.6 Å, are 1 O–V from 3.23 to 1.87 Å, 1 V–Zn from 3.34 to 2.78 Å, 1 V–V from 4.23 to 3.25 Å and 1 O–V from 4.00 to 3.36 Å.", "The largest moments of single atoms, up to 0.6 μB, are on 1 V at 1.7 Å and 1 V at 5.8 Å from the empty site. No start put an electron on a chosen atom, so other placements may be lower. The crystal's gap in r²SCAN is 2.80 eV, and the vacancy leaves 2.0 electrons in it, about 2.3 eV above the valence band.", "A learned potential (PET-OMat) gave DFT its first guesses, and found no other low minimum by pushing the atoms around this vacancy. Also relaxed: O2, 0.83 eV higher (its largest move is Zn's 0.54 Å, its tightest new contact is V–Zn at 2.79 Å and its highest filled level lies about 1.4 eV above the valence band); O4 from the undistorted crystal, 0.91 eV higher (its largest move is Zn's 0.42 Å, its tightest new contact is V–Zn at 2.90 Å and its highest filled level lies about 1.6 eV above the valence band); O3, 1.03 eV higher (its largest move is Zn's 0.34 Å and its highest filled level lies about 1.6 eV above the valence band). A further site was relaxed only with that potential, which puts O1 higher, though it can misrank them."]}, "run_times": {"this_property": ["The learned potential PET-OMat, relaxations of a supercell with a vacancy (87 atoms, 4 defect positions): 4.2 min on 16 vCPUs (AMD EPYC).", "r²SCAN relaxation in a fixed cell, 6 runs (9 k-points): from 22 s (88 atoms, 6 steps) to 62 s (87 atoms, spin-polarised, 7 steps) on one H100 GPU, summing to 3.7 min.", "r²SCAN relaxation in a fixed cell, 2 runs (87 atoms, 9 k-points): 6.1 min (9 steps) and 11 min (14 steps) on 16 vCPUs (AMD EPYC 9R45).", "r²SCAN single point, 11 runs (87 atoms, spin-polarised): from 13 s to 23 s (both of those: 9 k-points) on one H100 GPU, summing to 3.1 min.", "r²SCAN single point, 4 runs: from 8 s (22 atoms, 48 k-points) to 4.9 min (87 atoms, 9 k-points) on 4 vCPUs, summing to 9.9 min.", "r²SCAN single point, 3 runs (87 atoms, 9 k-points, spin-polarised): 2.5 to 4.4 min each on 16 vCPUs, summing to 10 min.", "Together these used 8.9 vCPU-hours and 6.8 min of an H100.", "Its runs, timed or not, include those on the perfect crystal, but not any shared ones behind its element's energy."]}}